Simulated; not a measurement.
{"film": "amorphous Ga–Zn oxide (Ga:Zn = 1:5)", "defect": "none", "method": "Plane-wave PAW DFT in VASP 6.6.1, with the potentials In_d, Ga_d_GW, Zn, O and H, at 450 eV, in a periodic amorphous cell of about 72 metal atoms, made self-consistent at the one k-point (¼, ¼, ¼). Each run begins with a rough one in PBEsol, which in a charged cell gives a BRMIX warning, as it starts from neutral atoms. Every run is a single point at a structure that r²SCAN relaxed in our DFT code, in a cell that a learned potential had quenched. r²SCAN and LAK are meta-GGAs, and HSE06 is a screened hybrid. A shift is a core electron's binding energy, as XPS sees it, less its element's mean in the perfect cell. An initial-state shift has no hole, and is that of the depth of r²SCAN's 1s level, for the metals too. A shift with the hole comes from the cost in total energy of taking an electron from one atom's O 1s, In 3d, Ga 2p or Zn 2p shell and out of the cell, while the valence electrons relax, without spin, and the atoms and the other core electrons are held. That cost less the 1s level's depth is set against its mean over eight O, or two atoms of that metal, drawn at random from the perfect cell, and the difference is added to the initial-state shift. So a cell's drawn atoms of one element have the same mean shift in every method, and the methods' agreement on the metals is partly by construction. The crystals were relaxed in r²SCAN in VASP, and then run likewise. In, Ga and Zn count as bonded to O within 2.65, 2.35 and 2.5 Å, and to H within 2.45, 2.2 and 2.25, and H to O within 1.3.", "film's_making": "The film is modelled by 7 cubic, periodic and stoichiometric cells of 150 atoms, with no surface and no hydrogen of their own. A learned potential cooled each from a melt, at 30 K/ps from 1,900 to 700 K, at no pressure. Most compositions were cooled more slowly, but those like this one then tend to crystallise. 1 more of this film's cells was dropped for beginning to crystallise. r²SCAN relaxed the cells to zero pressure, though a cube keeps a shear stress of about 1 GPa, and aged them: it put a vacancy (neutral, and +2) or a proton at each O, or a hydride beside each metal atom, relaxed, undid that and relaxed again, and kept any form that was over 0.04 eV lower with no O–O or metal–metal bond. A wider search can still find lower ones. A sputtered or ALD film isn't made so, and its structure may differ.", "known_errors": "An initial-state shift can have the wrong sign beside a defect: in our first 450 or so defects, r²SCAN's hole added 0.4 to 1.0 eV at a hydroxyl, and took 0.3 to 1.0 eV from a metal with trapped electrons, 0.2 ± 0.1 from a hydride's metal and 0.1 ± 0.2 from an O beside a vacancy. Beside a charged defect that was alone, with no free carriers, the shifts would be roughly 0.2 eV higher for each positive charge and lower for each negative one, which can be 100% of them, and that isn't added. The few drawn atoms leave the zero of the shifts with a hole unsure by about 0.04 eV, or 8% of a shift of 0.5 eV. In five defects' cells, a cutoff of 600 eV or four k-points moved r²SCAN's shifts by at most 0.01 eV, or 2% of their mean size. Between gases, such shifts were within about 5% of those of PySCF with all electrons, though each metal had only two or three gases. No larger cell was tried, and no second code has repeated a film.", "lab_check": "Against hydroxyls' measured O 1s shifts in eight crystalline hydroxides and oxyhydroxides, r²SCAN's were 14% (0.16 eV) off on average, mostly too small, which passes our bar of 25%. LAK's and HSE06's were 12% off. In amorphous InGaZnO₄, ZnGa₂O₄ and ZnAl₂O₄, seven separations of O 1s from a metal's line, less the same in that metal's own oxide, were 92% (0.23 eV) off in r²SCAN, which misses that bar, though the sources themselves scatter by 0.1 to 0.3 eV. The shifts of metal–metal bonds in GaSe and InSe had the right sign and were 33% too small, but are too few for a test. No shift at a vacancy or a hydride was checked.", "series": "XPS shifts: perfect cells of amorphous Ga–Zn oxide (Ga:Zn = 1:5)", "cell": {"name": "cell 5", "atoms": "Ga12 Zn60 O78", "side_Å": 12.34, "film's_density_g/cm³": 5.27}, "atoms": [{"line": "Ga 2p of atom 1", "neighbours": "O at 1.82, 1.83, 1.87 and 1.89 Å; nearest metal Zn at 2.63 Å", "initial-state_shift_in_r²SCAN_eV": 0.04, "shift_with_the_hole_eV": {"r²SCAN": 0.04, "LAK": 0.04, "HSE06": 0.02}}, {"line": "Ga 2p of atom 8", "neighbours": "O at 1.82, 1.83, 1.90 and 1.92 Å; nearest metal Zn at 2.81 Å", "initial-state_shift_in_r²SCAN_eV": 0.15, "shift_with_the_hole_eV": {"r²SCAN": 0.16, "LAK": 0.15, "HSE06": 0.17}}, {"line": "Zn 2p of atom 13", "neighbours": "O at 1.94, 1.97, 2.01 and 2.03 Å; nearest metal Zn at 2.81 Å", "initial-state_shift_in_r²SCAN_eV": 0.16, "shift_with_the_hole_eV": {"r²SCAN": 0.14, "LAK": 0.15, "HSE06": 0.14}}, {"line": "Zn 2p of atom 68", "neighbours": "O at 1.91, 1.93, 2.00 and 2.02 Å; nearest metal Zn at 2.78 Å", "initial-state_shift_in_r²SCAN_eV": -0.23, "shift_with_the_hole_eV": {"r²SCAN": -0.2, "LAK": -0.22, "HSE06": -0.2}}, {"line": "O 1s of atom 86", "neighbours_(and_how_many_O_each_metal_has)": "Zn at 1.92 Å (4 O), Zn at 1.92 Å (3 O), Zn at 1.99 Å (4 O), Zn at 2.08 Å (4 O)", "initial-state_shift_in_r²SCAN_eV": -0.45, "shift_with_the_hole_eV": {"r²SCAN": -0.47, "LAK": -0.51, "HSE06": -0.51}}, {"line": "O 1s of atom 93", "neighbours_(and_how_many_O_each_metal_has)": "Ga at 1.88 Å (4 O), Zn at 1.99 Å (4 O), Zn at 2.00 Å (4 O), Zn at 2.08 Å (5 O)", "initial-state_shift_in_r²SCAN_eV": 0.35, "shift_with_the_hole_eV": {"r²SCAN": 0.36, "LAK": 0.35, "HSE06": 0.36}}, {"line": "O 1s of atom 94", "neighbours_(and_how_many_O_each_metal_has)": "Zn at 1.95 Å (4 O), Zn at 1.97 Å (4 O), Zn at 2.00 Å (4 O), Zn at 2.14 Å (4 O)", "initial-state_shift_in_r²SCAN_eV": 0.03, "shift_with_the_hole_eV": {"r²SCAN": -0.19, "LAK": -0.2, "HSE06": -0.2}}, {"line": "O 1s of atom 96", "neighbours_(and_how_many_O_each_metal_has)": "Ga at 1.92 Å (4 O), Zn at 1.93 Å (4 O), Zn at 2.10 Å (4 O), Zn at 2.13 Å (4 O)", "initial-state_shift_in_r²SCAN_eV": 0.19, "shift_with_the_hole_eV": {"r²SCAN": 0.12, "LAK": 0.14, "HSE06": 0.15}}, {"line": "O 1s of atom 120", "neighbours_(and_how_many_O_each_metal_has)": "Ga at 1.79 Å (4 O), Ga at 1.83 Å (4 O), Zn at 2.12 Å (5 O)", "initial-state_shift_in_r²SCAN_eV": 0.1, "shift_with_the_hole_eV": {"r²SCAN": 0.31, "LAK": 0.35, "HSE06": 0.33}}, {"line": "O 1s of atom 143", "neighbours_(and_how_many_O_each_metal_has)": "Zn at 1.84 Å (4 O), Zn at 1.98 Å (4 O), Zn at 1.99 Å (4 O), Zn at 2.09 Å (4 O)", "initial-state_shift_in_r²SCAN_eV": -0.05, "shift_with_the_hole_eV": {"r²SCAN": -0.13, "LAK": -0.14, "HSE06": -0.16}}, {"line": "O 1s of atom 146", "neighbours_(and_how_many_O_each_metal_has)": "Ga at 1.85 Å (4 O), Zn at 1.91 Å (4 O), Zn at 2.04 Å (4 O), Zn at 2.09 Å (4 O)", "initial-state_shift_in_r²SCAN_eV": 0.32, "shift_with_the_hole_eV": {"r²SCAN": 0.41, "LAK": 0.41, "HSE06": 0.42}}, {"line": "O 1s of atom 149", "neighbours_(and_how_many_O_each_metal_has)": "Ga at 1.82 Å (4 O), Zn at 1.97 Å (4 O), Zn at 2.04 Å (4 O), Zn at 2.07 Å (4 O)", "initial-state_shift_in_r²SCAN_eV": 0.32, "shift_with_the_hole_eV": {"r²SCAN": 0.42, "LAK": 0.43, "HSE06": 0.43}}], "initial-state_shifts_of_all_its_atoms_in_r²SCAN_eV": {"Ga": {"atoms": 12, "standard_deviation": 0.19, "least": -0.5, "most": 0.26, "mean_by_neighbours,_where_three_or_more_have_them": {"the 12 with 4 O": 0.0}}, "Zn": {"atoms": 60, "standard_deviation": 0.28, "least": -0.66, "most": 0.81, "mean_by_neighbours,_where_three_or_more_have_them": {"the 52 with 4 O": 0.0, "the 6 with 5 O": -0.18}}, "O": {"atoms": 78, "standard_deviation": 0.33, "least": -0.92, "most": 0.86, "mean_by_neighbours,_where_three_or_more_have_them": {"the 3 with Ga2Zn": 0.14, "the 16 with GaZn2": -0.2, "the 23 with GaZn3": 0.26, "the 31 with Zn4": -0.08}}}, "mean_binding_energy_of_O_1s_less_a_metal_line's,_less_the_same_in_its_crystalline_oxide_eV": {"Ga 2p, against β-Ga₂O₃": {"r²SCAN": -0.14, "LAK": -0.13, "HSE06": -0.18}, "Zn 2p, against ZnO": {"r²SCAN": -0.25, "LAK": -0.24, "HSE06": -0.23}}, "mean_seconds_for_one_hole_on_16_vCPUs,_with_the_last_two_starting_from_r²SCAN's_orbitals": {"the start in PBEsol": 204, "r²SCAN": 236, "LAK": 286, "HSE06": 2276}, "run_times": ["r²SCAN ground state, with core levels and field gradients, in VASP (150 atoms): 395 s on 16 vCPUs (AMD EPYC).", "single points with a core hole in r²SCAN, then LAK, then HSE06, in VASP, 12 runs (150 atoms): 2,184 to 3,771 s each on 16 vCPUs (AMD EPYC, Intel Xeon).", "LAK ground state, with core levels and field gradients, in VASP (150 atoms): 449 s on 16 vCPUs (Intel Xeon).", "HSE06 ground state, with core levels and field gradients, in VASP (150 atoms): 2,686 s on 16 vCPUs (AMD EPYC)."]}